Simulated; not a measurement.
{"formula": "IrPdSb4", "space_group": "P2_1/c", "property": "relaxed structure and formation energy", "method": {"name": "r²SCAN", "program": "dft", "known_error": "On compounds other than oxides and halides in our tests, it missed measured formation enthalpies by 0.06 eV per atom and volumes by 1.6% on average. Its competing phases and elements may have used any of our builds. Put on one zero, their energies agreed within 0.13 meV per atom in nine of ten, but about one magnetic run in fifty ended in another state."}, "notes": ["A learned potential took the relaxation's first steps, and DFT finished it. No distortion of lower symmetry was looked for, except any that an order of spins or orbitals brings, so the crystal may be unstable against one.", "The values with spin–orbit coupling rest on a further run, with no atom moved. All the others leave it out.", "The hull is built from a list of measured and predicted phases of these elements, in the same method. Most of those were relaxed by a learned potential and then loosely by DFT, which in a few left the potential's cell as it was.", "In our tests the cohesive energies of 22 transition metals missed by 0.4 eV per atom on average, and a compound carries its elements' errors in proportion.", "The states at the Fermi level are averaged over about 0.1 eV.", "A label such as Sb1 counts that element's sites, in the structure's order.", "The formation energy is relative to fcc Ir, fcc Pd (ferromagnetic in r²SCAN, unlike the real metal; the moments lower that metal by about 10 meV per Pd atom) and rhombohedral Sb.", "Our list of phases has no other structure of this formula, so none was compared."], "structure": {"cell": {"a": 6.465, "b": 6.51, "c": 6.498, "beta": 91.98}, "sites": [["Ir", "2a", 0, 0, 0], ["Pd", "2d", 0.5, 0, 0.5], ["Sb", "4e", 0.1165, 0.1284, 0.6338], ["Sb", "4e", 0.3708, 0.6282, 0.6164]], "relaxed_in": "r²SCAN", "before_relaxation": {"source": "a calculated one from the Alexandria database", "space_group": "P2_1/c", "cell": {"a": 6.503, "b": 6.562, "c": 6.532, "beta": 92.57}, "sites": [["Ir", "2a", 0, 0, 0], ["Pd", "2d", 0.5, 0, 0.5], ["Sb", "4e", 0.1181, 0.1293, 0.6356], ["Sb", "4e", 0.3704, 0.6304, 0.6156]]}}, "values": {"formation_energy_eV_per_atom": -0.343, "energy_above_hull_meV_per_atom": 69, "cohesive_energy_eV_per_atom": 3.91, "band_gap_eV": 0.0, "states_at_fermi_level_per_eV_per_atom": 0.49, "unenhanced_sommerfeld_coefficient_mJ_per_K2_per_mol_of_atoms": 1.16, "density_g_per_cm3": 9.55, "volume_Å3_per_atom": 22.78, "magnetic_order": "none", "formation_energy_with_spin_orbit_eV_per_atom": -0.338, "band_gap_with_spin_orbit_eV": 0.0, "states_at_fermi_level_with_spin_orbit_per_eV_per_atom": 0.52, "dimensions_of_bonding": 3, "is_polar": false, "nearest_neighbours_Å": {"Ir–Sb": 2.63, "Pd–Sb": 2.68}, "neighbours": {"Ir": "6 Sb (2 at 2.63, 2 at 2.66 and 2 at 2.67 Å) [octahedron, angles 85 to 95°]", "Pd": "6 Sb (2 at 2.68, 2 at 2.73 and 2 at 2.78 Å) [octahedron, angles 83 to 97°]", "Sb1": "2 Ir at 2.66 and 2.67 Å, 1 Pd at 2.78 Å and 1 Sb at 2.81 Å", "Sb2": "1 Ir at 2.63 Å, 2 Pd at 2.68 and 2.73 Å and 1 Sb at 2.84 Å"}, "lowest_mixture_of_other_formulas": [{"formula": "IrSb3", "space_group": "Im-3", "share_of_atoms": 0.667, "formation_energy_eV_per_atom": -0.403, "structure_is_from": "the Materials Project"}, {"formula": "PdSb", "space_group": "P6_3/mmc", "share_of_atoms": 0.333, "formation_energy_eV_per_atom": -0.429, "structure_is_from": "the Materials Project"}], "energy_above_that_mixture_meV_per_atom": 69}, "notes_on_the_results": {"notes": ["No lower state came from starting with parallel spins."]}, "run_times": {"relaxation_and_ground_state": ["The learned potential PET-MAD, first guess at the structure, which DFT may not use (12 atoms): 9 s on 4 vCPUs (AMD EPYC).", "r²SCAN single point, 2 runs (12 atoms): 23 s (36 k-points, spin-polarised) and 23 s (126 k-points, light settings) on 4 vCPUs (Intel Xeon).", "r²SCAN single point, 3 runs (12 atoms): from 12 s (126 k-points, spin-polarised, light settings) to 18 s (320 k-points) on 16 vCPUs (Intel Xeon), summing to 45 s.", "r²SCAN relaxation, 2 runs (12 atoms): 29 s (320 k-points, 5 steps) and 43 s (128 k-points, 7 steps) on 16 vCPUs (Intel Xeon).", "r²SCAN single point with band energies (12 atoms, 168 k-points, bands at 232 k-points): 22 s on 16 vCPUs (Intel Xeon).", "r²SCAN single point with density of states (12 atoms, 90 k-points, 720-point k-mesh for the density of states): 14 s on 16 vCPUs (Intel Xeon).", "r²SCAN+SOC single point with density of states (12 atoms, 90 k-points, 720-point k-mesh for the density of states): 2.0 min on 16 vCPUs (Intel Xeon).", "Together these used 76 vCPU-minutes."]}}